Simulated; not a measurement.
{"formula": "MnP2O6", "space_group": "C2/c", "property": "relaxed structure and formation energy", "method": {"name": "r²SCAN+U (U = 1.7 eV on Mn)", "program": "dft", "known_error": "On oxides and halides with a U in our tests, it missed measured formation enthalpies by 0.03 eV per atom and volumes by 1% on average. Its competing phases and elements may have used any of our builds. Put on one zero, their energies agreed within 0.13 meV per atom in nine of ten, but about one magnetic run in fifty ended in another state."}, "notes": ["A learned potential took the relaxation's first steps, and DFT finished it. No distortion of lower symmetry was looked for, except any that an order of spins or orbitals brings, so the crystal may be unstable against one.", "The hull is built from a list of measured and predicted phases of these elements, in the same method. Most of those were relaxed by a learned potential and then loosely by DFT, which in a few left the potential's cell as it was.", "The energies of the metals with a U, and of O₂, F₂ and Cl₂, each have a shift that is fitted to measured formation enthalpies.", "A label such as O1 counts that element's sites, in the structure's order.", "A crystal with this formula and space group has been made, but this one began from another, predicted structure, and needn't have the same arrangement of atoms.", "The formation energy is relative to Mn's fitted energy, black P (measured enthalpies usually start from red P or else from white P, which lies higher) and O₂'s fitted energy.", "Its gap is called direct or indirect in the zone of the magnetic cell, which is twice as large as the crystal's primitive cell and folds its bands.", "In our tests on oxides of divalent Mn or Ni, the gap in r²SCAN with a U was mostly too narrow, by up to 1.8 eV.", "r²SCAN+U can choose the wrong magnetic order, or give one to a crystal that really has none."], "structure": {"cell": {"a": 10.005, "b": 9.15, "c": 4.985, "beta": 106.95}, "sites": [["Mn", "4e", 0, 0.122, 0.25], ["P", "8f", 0.2146, 0.4128, 0.2371], ["O", "8f", 0.1293, 0.0707, 0.6691], ["O", "8f", 0.1508, 0.4964, 0.4551], ["O", "8f", 0.1531, 0.2643, 0.1956]], "relaxed_in": "r²SCAN+U (U = 1.7 eV on Mn)", "before_relaxation": {"source": "a calculated one from the Alexandria database", "space_group": "C2/c", "cell": {"a": 10.112, "b": 9.334, "c": 5.036, "beta": 107.1}, "sites": [["Mn", "4e", 0, 0.1233, 0.25], ["P", "8f", 0.2142, 0.4136, 0.2395], ["O", "8f", 0.1296, 0.0702, 0.6666], ["O", "8f", 0.151, 0.4973, 0.4565], ["O", "8f", 0.1515, 0.2676, 0.1977]]}}, "values": {"formation_energy_eV_per_atom": -2.427, "energy_above_hull_meV_per_atom": 0, "band_gap_eV": 4.67, "gap_is_direct": false, "least_direct_gap_eV": 4.69, "density_g_per_cm3": 3.24, "volume_Å3_per_atom": 12.12, "magnetic_order": "antiferromagnetic", "kind_of_order_is_decided_in_this_method": true, "net_moment_μB_per_formula_unit": 0.0, "dimensions_of_bonding": 3, "is_polar": false, "nearest_neighbours_Å": {"P–O": 1.48, "Mn–O": 2.09}, "neighbours": {"Mn": "6 O (2 at 2.09, 2 at 2.16 and 2 at 2.29 Å) [MnO₆ octahedron, angles 78 to 105°]", "P": "4 O at 1.48 to 1.61 Å", "O1": "1 P at 1.50 Å and 2 Mn at 2.16 and 2.29 Å", "O2": "2 P at 1.60 and 1.61 Å (135° apart)", "O3": "1 P at 1.48 Å and 1 Mn at 2.09 Å (P–O–Mn 148°)"}, "shortest_distances_of_other_pairs_Å": {"Mn–Mn": 3.35}, "lowest_mixture_of_other_formulas": [{"formula": "MnP4O11", "space_group": "P2_1/c", "share_of_atoms": 0.593, "formation_energy_eV_per_atom": -2.353, "structure_is_from": "the Materials Project"}, {"formula": "Mn2P2O7", "space_group": "C2/m", "share_of_atoms": 0.407, "formation_energy_eV_per_atom": -2.459}], "energy_above_that_mixture_meV_per_atom": -31}, "measured": ["Measured on Mn(PO3)2 (amorphous): density 2.92 g/cm³ (melt-quenched glass)."], "notes_on_the_results": {"notes": ["Through its 6 O, Mn shares edges with 2 Mn, and corners with 6 P. Through its 4 O, P shares corners with 3 Mn and 2 P (P–O–P 135°).", "Another structure of this formula, a measured one (COD 1534609) in space group C2/c too, lies 1 meV per atom above the crystal, which counts as a tie, and its volume is about 5% larger.", "The relaxed crystal is itself among the listed phases.", "Occupations of the d shells' natural orbitals, out of 1 for each spin, with U = 1.7 eV on Mn: Mn, majority 1.00 × 3, 0.99 × 2 and minority 0.07 × 2, 0.03, 0.02 × 2."]}, "run_times": {"relaxation_and_ground_state": ["The learned potential PET-OMat, first guess at the structure, which DFT may not use (18 atoms): 10 s on 4 vCPUs (Intel Xeon).", "r²SCAN+U single point, 7 runs (18 atoms, spin-polarised): from 13 s (48 k-points, light settings) to 18 s (45 k-points, light settings) on 4 vCPUs (AMD EPYC), summing to 1.7 min.", "r²SCAN+U single point, 11 runs (spin-polarised): from 8 s (36 atoms, 24 k-points, light settings) to 29 s (36 atoms, 96 k-points) on 16 vCPUs (AMD EPYC), summing to 2.4 min.", "r²SCAN+U relaxation (18 atoms, 45 k-points, spin-polarised, 9 steps): 23 s on 16 vCPUs (AMD EPYC).", "r²SCAN+U single point with band energies, 2 runs (36 atoms, 96 k-points, spin-polarised): 40 s (bands at 40 k-points) and 54 s (bands at 81 k-points) on 16 vCPUs (AMD EPYC).", "Together these used 77 vCPU-minutes."]}}